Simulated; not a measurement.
{"fragment": "MoHCp2", "formula": "MoC10H11", "abbreviations": {"Cp": "cyclopentadienyl, C5H5"}, "face": "tetragonal MoSi₂(110)", "about": "Part of a network of reactions for the thermal atomic layer deposition of MoSi2 on itself. The slab was cut from the crystal at rev-vdW-DF2's lattice (a = 3.215, c = 7.867 Å), and is 6.8 Å thick, with its lowest 50% of atoms held and Mo and Si outermost. In rev-vdW-DF2 its surface energy is 8% above that of the lowest face that was tried, (112), at chemical potentials midway between those of the film's equilibria with its two neighbouring solids. In rev-vdW-DF2's tests of this slab with Cl, CO and an adatom, a finer k-mesh than the energies' moved an energy of adsorption by up to 0.005 eV (0.2%), a wider cell (where the site was the same) by 0.007 eV (0.3%), and more held layers by 0.04 eV (2.1%), where the percentages are of those energies' mean size. The film is taken to be this form of the crystal, though it may grow in another, or be amorphous.", "method": "Plane-wave PAW DFT. rev-vdW-DF2 made the structures and vibrations, from starts that learned potentials proposed, and r²SCAN+rVV10, optB88-vdW and RPBE are single points on those structures. optB88-vdW is close kin to rev-vdW-DF2, so their agreement shows little, and RPBE has no dispersion, so it binds large fragments too weakly. A star marks what is adsorbed. Each fragment is alone in its cell on a clean face, where a film that grows is crowded and rough. Energies are electronic, with no zero-point energy unless they say so. The slab is Mo36Si72, with its lowest 54 atoms held, in a cell of 1.61 nm² by 25 Å, with a dipole correction. Its k-mesh is 2×2 shifted for structures and 3×3 shifted for energies, which are extrapolated from a Gaussian smearing of 0.2 eV. Each energy had a search for lower electronic states. rev-vdW-DF2's also tested for a magnet, and the other methods have spin only where it found one. Free molecules and solids were relaxed in rev-vdW-DF2 too, in cells and meshes of their own, and each method has one cutoff for them and the slab. Atoms count as bonded within 1.22 times the sum of their covalent radii plus 0.1 Å, and hollows of different stacking aren't told apart. Wavenumbers are with the slab held still, so by the reduced mass the stretch of a bond to one of its atoms is too low, by up to about half where that atom is much the lighter.", "search": "The learned potential PET-MAD relaxed 112 starts, which were made by docking it at random sites. It then tried 96 changes to the lowest. Another learned potential relaxed 144 more starts. DFT relaxed 4 of the proposed structures.", "known_errors": ["Against 9 binding energies of H, O and small molecules on Ru, Rh and Ir, derived from measurements, the mean absolute error was 0.33 eV (29% of the mean size) in rev-vdW-DF2, 0.49 (43%) in r²SCAN+rVV10, 0.33 (29%) in optB88-vdW and 0.29 (25%) in RPBE. In rev-vdW-DF2, all of them were too strong. RPBE's error is mostly that of NH₃ and two alkanes, which it binds too weakly or not at all. In rev-vdW-DF2, 7 differences between them of over 0.2 eV (0.61 on average) were 25% off, and 100% had the right sign. So rev-vdW-DF2 missed our pass mark (0.2 eV and 25%, with differences under 50% off and 85% right in sign). Trends between faces are barely tested. No measured case had a halogen, a precursor or a large ligand, or was on Mo or a compound.", "In all 26 whole reactions that were checked against tabulated enthalpies (of metal halides, carbonyls and RuO₄), all four methods put the way from the gaseous precursor to the film too far uphill, by a mean 1.6 to 1.9 eV a molecule (47% to 57% of the mean size). Their spread doesn't show this error, and how it's shared among the steps is unknown.", "A random 75 early fragments were searched again, about three times as hard and from another seed. In rev-vdW-DF2 that found a state over 0.1 eV lower (3% of a mean formation energy) in 6 of them, by at most 0.8 eV. The larger ones among them had had about 50 to 65 starts on PET-MAD, where later ones have 112."], "first_starts_that_became_something_else_on_PET-MAD": {"MoCp2* + H*": 4, "MoH2(cyclo[CCHCHCHCH])(Cp)*": 2, "MoH(Cp)* + (Cp)*": 1, "Mo(CpH)(Cp)*": 1}, "formation_energy_eV": {"reaction": "Mo(solid) + 10 CH4(g) → MoHCp2* + 14.5 H2(g)", "rev-vdW-DF2": 9.53, "r²SCAN+rVV10": 10.92, "optB88-vdW": 9.49, "RPBE": 12.72, "range": "3.23 eV, 30% of their mean size (1.43 eV without RPBE)", "signs": "agree"}, "in_rev-vdW-DF2": {"bonded": "Mo to 1 Mo and 2 Si; C to 1 Mo (×2); H to 1 Mo", "bonds_to_the_slab_Å": {"Mo1–Si(s)": [2.46, 2.56], "Mo1–Mo(s)": [2.73], "C12–Mo(s)": [2.49], "C20–Mo(s)": [2.51], "H22–Mo(s)": [1.9]}, "own_bonds_Å": {"Mo1–C2": 2.35, "Mo1–C4": 2.4, "C2–C4": 1.43, "Mo1–C6": 2.39, "C4–C6": 1.42, "Mo1–C8": 2.34, "C6–C8": 1.42, "Mo1–C10": 2.33, "C2–C10": 1.42, "C8–C10": 1.43, "C12–C14": 1.46, "C14–C16": 1.36, "Mo1–C18": 2.29, "C16–C18": 1.48, "C12–C20": 1.42, "C18–C20": 1.51, "Mo1–H22": 1.82}, "bader_charge_e": -0.42, "bader_charges_e": {"Mo1": 0.86, "C2": -0.13, "C4": -0.14, "C6": -0.1, "C8": -0.13, "C10": -0.13, "C12": -0.15, "C14": -0.07, "C16": -0.06, "C18": -0.24, "C20": -0.15}, "work_function_eV": {"clean": 4.45, "with_it": 3.96}, "d_band_centre_of_the_bonded_atoms_when_clean_eV": -0.11, "largest_move_of_a_slab_atom_Å": 0.13, "wavenumbers_cm-1": "57 69 78 85 106 130 139 167 194 205 259 271 315 328 337 534 544 562 572 576 711 751 766 773 778 792 795 811 816 831 862 878 893 898 962 974 985 990 1018 1027 1050 1056 1092 1104 1176 1227 1231 1248 1337 1340 1348 1358 1394 1407 1410 1490 2910 3001 3069 3090 3093 3111 3130 3137 3146 3154", "poses_and_their_eV_above_it_on_the_structures_mesh": [["Mo to 1 Mo and 2 Si; C to 1 Mo (×2); H to 1 Mo", 0.0], ["Mo to 2 Mo and 2 Si; C to 1 Si; C to 1 Mo (×2); H to 1 Mo", 0.05], ["Mo to 2 Mo and 2 Si; C to 1 Mo (×3); H to 1 Mo", 0.1], ["Mo to 2 Mo and 2 Si; C to 1 Mo (×2); H to 1 Mo (×2); H to 1 Si", 0.21]], "structure_Å": "Mo1 0.00 0.00 2.08; C2 -1.70 1.44 2.85; H3 -2.35 2.07 2.24; C4 -0.49 1.89 3.47; H5 -0.03 2.87 3.35; C6 -0.04 0.85 4.32; H7 0.86 0.87 4.92; C8 -0.94 -0.25 4.20; H9 -0.86 -1.20 4.73; C10 -1.98 0.12 3.29; H11 -2.85 -0.47 3.03; C12 4.28 -1.34 2.38; H13 5.13 -2.01 2.51; C14 4.29 0.04 2.84; H15 5.18 0.66 2.94; C16 3.01 0.43 3.13; H17 2.73 1.42 3.48; C18 2.06 -0.67 2.85; H19 1.60 -1.07 3.78; C20 2.94 -1.77 2.32; H21 2.65 -2.81 2.46; H22 -0.30 -1.78 1.86; Si(s) 1.58 -0.28 0.08; Si(s) -0.76 1.08 0.01; Mo(s) -0.72 -1.63 0.02; Mo(s) 3.78 -1.65 -0.04"}, "run_times": ["a search for a fragment's poses with the learned potential PET-MAD (130 atoms): 1,520 s on 16 vCPUs (Intel Xeon).", "relaxations with a learned potential, and not DFT (130 atoms): 28 s on one shared H100.", "rev-vdW-DF2 relaxation of a slab, 5 runs (108 to 130 atoms): 53 to 630 s each on 16 vCPUs (AMD EPYC, Intel Xeon).", "rev-vdW-DF2 single point on a slab, with a search for lower electronic states, 4 runs (108 to 130 atoms): 39 to 999 s each on 16 vCPUs (AMD EPYC, Intel Xeon).", "r²SCAN+rVV10 single point on a slab, with a search for lower electronic states, 2 runs (108 to 130 atoms): 472 to 594 s each on 16 vCPUs (Intel Xeon).", "optB88-vdW single point on a slab, with a search for lower electronic states, 2 runs (108 to 130 atoms): 76 to 147 s each on 16 vCPUs (AMD EPYC).", "RPBE single point on a slab, with a search for lower electronic states, 2 runs (108 to 130 atoms): 95 to 114 s each on 16 vCPUs (Intel Xeon).", "rev-vdW-DF2 force constants of an adsorbate by finite differences in the DFT code, 4 runs (130 atoms): 602 to 988 s each on 16 vCPUs (AMD EPYC, Intel Xeon)."]}